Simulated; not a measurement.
{"formula": "PbZn2Br6", "space_group": "C2/c", "property": "orbital make-up of the electronic states", "method": {"name": "r²SCAN+rVV10, with Löwdin's projections of the states", "program": "our DFT code", "known_error": "In our tests on 61 crystals, our DFT code and VASP agreed within 0.05 eV on a centre and 1 point on a share nine times in ten, but another choice of orbitals often changes a share by 10 to 60% of itself, and typically moves a centre by 0.1 eV, or by 0.3 for an early metal's d and 0.7 for a metal's p."}, "notes": ["Our DFT code projects the states on free atoms' orbitals, made orthogonal by Löwdin's method, and our own script averages over energy, so counts and shares are approximate.", "A shell's centre is the mean energy of the middle 80% of its filled states, over all its element's atoms, and its marks are the means around their 10% and 90% points. Its count includes its share of the bonds, so a formally empty shell has one too.", "In our tests against measurement (in arXiv:1505.05245 and arXiv:2007.11150), r²SCAN put the d states of Zn and Cd 1.6 to 3.2 eV too high.", "Energies are from the valence-band top, and states are counted down to −17 eV. A shell may have gaps between its marks, so its centre is a mean and needn't be a level. Weight in a distant band can pull a mark far out, and the centre too.", "The shares of the highest filled and the lowest empty state are means over any states that are degenerate with them. Those within 0.3 eV can differ, since a flatter band nearby can outweigh that state.", "The rest of the states lies in shells that aren't named, such as most elements' outer s, or in no orbital, as between the atoms. Most metals' empty p shells aren't projected on, so their neighbours' counts and shares take in part of that weight.", "These states are calculated without spin–orbit coupling, which would split Br 4p and Pb 6p.", "The remaining notes are on the crystal's structure and ground state.", "Without spin–orbit coupling, the gap in r²SCAN+rVV10 of a halide of Tl or Pb is typically about 10% too narrow.", "With spin–orbit coupling a gap in r²SCAN+rVV10 is usually too narrow, so it needn't be nearer the real one than the gap without."], "values": {"filled_shells": {"Pb 6s": {"electrons_per_atom": 2.0, "centre_eV": -6.45, "lower_mark_eV": -7.8, "upper_mark_eV": -0.6}, "Pb 6p": {"electrons_per_atom": 1.4, "centre_eV": null, "lower_mark_eV": null, "upper_mark_eV": -1.4}, "Zn 3d": {"electrons_per_atom": 10.0, "centre_eV": -5.85, "lower_mark_eV": -6.1, "upper_mark_eV": -5.2}, "Br 4p": {"electrons_per_atom": 5.5, "centre_eV": -1.79, "lower_mark_eV": -4.0, "upper_mark_eV": -0.6}}, "shares_within_0.3_eV_of_the_valence_band_top_percent": {"Br 4p": 83, "Pb 6s": 14, "Zn 3d": 1, "Pb 6p": 1, "the rest": 1}, "shares_within_0.3_eV_of_the_conduction_band_bottom_percent": {"Pb 6p": 54, "Br 4p": 15, "the rest": 31}, "shares_of_the_highest_filled_state_percent": {"Br 4p": 82, "Pb 6s": 15, "Zn 3d": 1, "Pb 6p": 1, "the rest": 1}, "shares_of_the_lowest_empty_state_percent": {"Pb 6p": 54, "Br 4p": 13, "the rest": 32}}, "structure": {"cell": {"a": 13.358, "b": 12.459, "c": 6.872, "beta": 100.67}, "sites": [["Pb", "4e", 0, 0.1198, 0.25], ["Zn", "8f", 0.1887, 0.4247, 0.3021], ["Br", "8f", 0.1265, 0.0867, 0.6605], ["Br", "8f", 0.1286, 0.2729, 0.0997], ["Br", "8f", 0.1328, 0.4143, 0.6151]], "relaxed_in": "r²SCAN+rVV10", "starting_structure": "a calculated one from the Alexandria database"}, "ground_state": {"method": "r²SCAN+rVV10", "program": "our DFT code", "energy_above_hull_meV_per_atom": 34, "magnetic_order": "none"}, "notes_on_the_results": {"notes": ["Part of Pb 6p lies far down, among the s bands, which pull its lower mark down to −14.1 eV, and can pull its centre too, which comes out at −3.88 eV, so neither is given as a value."]}, "run_times": {"this_property": ["Our DFT code, r²SCAN+rVV10 single point with density of states (18 atoms, 36 k-points, 288-point k-mesh for the density of states): 47 s on 16 vCPUs (Intel Xeon)."]}}